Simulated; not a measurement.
{"formula": "P2S5", "space_group": "C2/c", "property": "electric field gradients and quadrupole couplings", "method": {"name": "r²SCAN+rVV10", "program": "dft", "known_error": "In our tests on 74 crystals, 83 quadrupole couplings of various elements lay typically 10% from the measured ones, and within 25% four times in five, though small ones can be far off."}, "notes": ["The gradients are for atoms at rest. Vzz is the tensor's principal value of largest size. A coupling is the size of eQVzz/h, for the isotope's tabulated quadrupole moment Q (Stone, IAEA, INDC(NDS)-0833, 2021). A site's number counts its element's sites in the structure's order.", "The remaining notes are on the crystal's structure and ground state.", "The gap in r²SCAN+rVV10 is typically 20 to 30% too narrow, by our tests."], "caution": "The crystal's structure or ground state is in some doubt; see the notes after the results.", "structure": {"cell": {"a": 12.121, "b": 6.321, "c": 9.35, "beta": 116.41}, "sites": [["P", "8f", 0.1393, 0.1227, 0.4202], ["S", "4e", 0, 0.3206, 0.25], ["S", "8f", 0.1015, 0.1636, 0.9461], ["S", "8f", 0.2023, 0.3279, 0.6206]], "relaxed_in": "r²SCAN+rVV10", "starting_structure": "a calculated one from the Open Quantum Materials Database"}, "values": {"sites": {"P": {"Vzz_1e21_V_per_m2": -4.64, "asymmetry": 0.09}, "S1": {"Vzz_1e21_V_per_m2": -20.8, "asymmetry": 0.62, "Vzz_axis": "at 89° to its shortest bond (to P)", "isotope": "33S", "quadrupole_coupling_size_MHz": 34.9, "highest_NQR_line_MHz": 18.5}, "S2": {"Vzz_1e21_V_per_m2": 18.0, "asymmetry": 0.15, "Vzz_axis": "towards a neighbouring P", "isotope": "33S", "quadrupole_coupling_size_MHz": 30.2, "highest_NQR_line_MHz": 15.2}, "S3": {"Vzz_1e21_V_per_m2": -20.3, "asymmetry": 0.7, "Vzz_axis": "at 88° to its shortest bond (to P)", "isotope": "33S", "quadrupole_coupling_size_MHz": 34.1, "highest_NQR_line_MHz": 18.4}}}, "ground_state": {"method": "r²SCAN+rVV10", "program": "dft", "energy_above_hull_meV_per_atom": 39, "magnetic_order": "none"}, "notes_on_the_results": {"notes": ["By Löwdin's projections, S1's p orbital along the axis of Vzz holds 1.81 electrons, and the two across it 1.28 each on average; S2's p orbital along the axis of Vzz holds 1.15 electrons, and the two across it 1.67 each on average; S3's p orbital along the axis of Vzz holds 1.80 electrons, and the two across it 1.26 each on average. These counts move charge from anions to cations, so they compare only between sites with like neighbours, and to about 0.03 electron. In our tests such counts followed large changes of a gradient, but not always those of about 10%.", "The remaining notes are on the crystal's structure and ground state.", "The crystal's relaxation moved far from the starting structure.", "The crystal lies 39 meV per atom above another structure of this formula, one from the Materials Project in space group P-1, made of separate P₄S₁₀ molecules."]}, "run_times": {"this_property": ["r²SCAN+rVV10 single point with electric field gradients (14 atoms, 120 k-points): 8 s on 16 vCPUs (AMD EPYC).", "r²SCAN+rVV10 single point (14 atoms, 120 k-points): 10 s on 16 vCPUs (AMD EPYC).", "Together these used 4.8 vCPU-minutes."]}}